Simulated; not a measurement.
{"formula": "Fe2Am2O3Se2", "space_group": "I4/mmm", "property": "magnetic ground state among collinear orders", "method": {"name": "r²SCAN", "program": "dft", "known_error": "On compounds of Ce, Yb and the actinides in our tests, it told rightly whether a magnet has a net moment or is an antiferromagnet in 29 of 41, and gave moments to 30 of 43 that have no magnetic order."}, "notes": ["The moments are spins alone, and a site's is that within a sphere whose radius is about 0.4 of its atom's shortest bond.", "A label such as O1 counts that element's sites, in the structure's order.", "The values with spin–orbit coupling rest on a further run, with no atom moved and the spins started along c. All the others leave it out.", "The polarisation is averaged over about 0.1 eV.", "Nearly all the compounds of Am from which the hull is built are copies of like elements' compounds, so a missing competing phase is likelier than usual.", "A partly filled 5f shell has several states in r²SCAN, and a calculation can end in one that is up to 0.1 eV per atom above the lowest, with another gap and another ranking of the magnetic orders. In our tests against measurement, r²SCAN bound trivalent americium too weakly, by about 0.8 eV for each Am atom, and tetravalent by 0.4. So it can make americium divalent where it really isn't.", "The moments on americium are the spins alone, without the orbital moment. In trivalent americium, the usual kind, the orbital moment cancels the spin, so americium may really have no moment.", "The fillings of the 5f orbitals in these states weren't compared, so some of the difference between them may not be a coupling of the spins.", "Without a U, r²SCAN can turn an insulating oxide or halide with moments into a metal.", "r²SCAN can give a metal moments that are too large, or that the real one lacks, and can choose the wrong order.", "r²SCAN puts the magnetic metals Cr, Fe and Co too low in energy beside many of their compounds, so this crystal's energy above the hull may be too high."], "caution": "Some of these results are doubtful; see the notes after them.", "values": {"magnetic_order": "ferrimagnetic", "kind_of_order_is_decided_in_this_method": true, "net_moment_μB_per_formula_unit": 4.0, "magnetisation_T": 0.31, "site_moments_μB": {"Fe": -3.32, "Am": 5.46, "O1": -0.3, "O2": -0.09, "Se": -0.2}, "spin_polarisation_at_fermi_level_percent": 100, "whole_band_gap_of_the_insulating_spin_eV": 2.64, "with_spin_orbit": {"sizes_of_spin_moments_μB": {"Fe": 3.31, "Am": 5.26, "O": {"from": 0.09, "to": 0.29}, "Se": 0.19}, "net_spin_moment_μB_per_formula_unit": 3.69}, "without_it_on_the_same_k_points": {"sizes_of_spin_moments_μB": {"Fe": 3.32, "Am": 5.46, "O": {"from": 0.09, "to": 0.3}, "Se": 0.2}, "net_spin_moment_μB_per_formula_unit": 4.0}, "list_of_orders": [{"order": "the ground state's order (spins opposed in none of the Fe–Fe pairs at 2.82 Å, none of the Am–Am pairs at 3.70 Å, all of the Am–Fe pairs at 4.06 Å, all at 5.69 Å and none of the Am–Am pairs at 7.09 Å)", "energy_meV_per_magnetic_atom": -21}, {"order": "spins opposed in none of the Fe–Fe pairs at 2.82 Å, all of the Am–Am pairs at 3.70 Å, all of the Am–Fe pairs at 4.06 Å, all at 5.69 Å and none of the Am–Am pairs at 7.09 Å", "energy_meV_per_magnetic_atom": -8.0}, {"order": "spins opposed in all of the Fe–Fe pairs at 2.82 Å, none of the Am–Am pairs at 3.70 Å, half of the Am–Fe pairs at 4.06 Å, half at 5.69 Å and none of the Am–Am pairs at 7.09 Å", "energy_meV_per_magnetic_atom": -5.9}, {"order": "parallel spins", "energy_meV_per_magnetic_atom": 0}]}, "structure": {"cell": {"a": 3.982, "c": 18.776}, "sites": [["Fe", "4c", 0, 0.5, 0], ["Am", "4e", 0, 0, 0.186], ["O", "2a", 0, 0, 0], ["O", "4d", 0, 0.5, 0.25], ["Se", "4e", 0, 0, 0.4026]], "relaxed_in": "r²SCAN", "starting_structure": "a guess, made by putting other elements into another crystal's structure, with its cell estimated from like compounds, by learned potentials and a fit to DFT's volumes"}, "ground_state": {"method": "r²SCAN", "program": "dft", "energy_above_hull_meV_per_atom": 61}, "notes_on_the_results": {"notes": ["By their coarse meshes of k-points, the list's energies can be several meV off.", "Spins are parallel out to 3.98 Å, and opposed in all of the Am–Fe pairs at 4.02 Å and in none of the Am–Am pairs at 5.63 Å. The pairs that O or Se bridges at over 140° are Fe–O–Fe at 3.98 Å (180°), all parallel; and Am–Se–Fe at 5.66 Å (142°), all opposed.", "This is the lowest state found from 12 collinear starts. The list's distances and energies, per Fe or Am atom, are from rougher runs with fewer k-points, on the structure relaxed from parallel spins. With the two compared states relaxed and with the full k-points, this state lies 22 meV per Fe or Am atom below parallel spins. The list leaves out further states, from −3.6 up.", "It is a half-metal, with its gap in the minority spin. r²SCAN puts the filled 5f levels of americium too high and the empty ones too low, which can close a gap, and then makes its magnetic order and spin polarisation unreliable.", "Spin–orbit coupling takes the ground state's density of states at the Fermi level from 0.56 to 0.82 per eV per atom. So large a change may come from a sharp peak, and is then unreliable."]}}